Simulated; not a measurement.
{"formula": "Tl3SnCl7", "space_group": "Cm", "property": "one free layer's structure and bands, and the energy to peel it off the crystal", "method": {"name": "r²SCAN+rVV10", "program": "dft", "known_error": "In our tests its exfoliation energies lay within the wide scatter of measurements for three crystals and 35% under the one measurement for a fourth, the gaps of 11 monolayers were on average a fifth narrower than tunnelling spectra give on a substrate (which itself narrows them), and the ionisation energies of three dichalcogenides were within 0.15 eV of the usual values on a substrate, so that with the narrow gaps their affinities came out 0.4 to 0.6 eV too large, while wide-gap BN's ionisation energy was 1.5 eV too small."}, "notes": ["Energies are for each Å² that the layer has in the crystal.", "A layer's two faces differ, and the crystal's layers all point one way, so the free layer's energy includes that of the field across it, which the crystal lacks.", "Here k is in the reciprocal vectors of the layer's cell.", "The layer is polar, so its ionisation energies and affinities are for its lower face and then its upper one, by the heights in its structure.", "The layer's values leave out spin–orbit coupling, which can narrow a gap by up to about 1 eV, and move its edges, where they have Tl states.", "The layer was relaxed with about 14 Å of vacuum between its images, keeping its symmetry, and wasn't tested for distortions or unstable vibrations. Its cell is converged to about 0.3% by its stress, with any steps made between relaxations in fixed cells.", "The space group and the ground state are the bulk crystal's, as are the sizes of the errors in the later notes, though their warnings about the method hold for the layer too.", "The remaining notes are on the crystal's structure and ground state.", "Without spin–orbit coupling, the gap in r²SCAN+rVV10 of a halide of Tl or Pb is typically about 10% too narrow."], "caution": "Some of these results are doubtful; see the notes after them.", "values": {"exfoliation_energy_meV_per_Å2": null, "exfoliation_energy_without_relaxing_the_layer_meV_per_Å2": 35.5, "layer_band_gap_eV": null, "layer_spacing_in_the_crystal_Å": 6.89, "shortest_contact_between_layers_Å": 3.33}, "structure": {"free_layer": {"layer_group_in_its_standard_setting": "cm11", "cell": {"a": 7.349, "b": 7.349, "gamma": 104.98}, "columns": ["element", "x", "y", "height_Å"], "atoms": [["Tl", 0.0182, 0.4877, -1.803], ["Tl", 0.5123, 0.9818, -1.803], ["Tl", 0.0034, 0.9966, 0.695], ["Sn", 0.5126, 0.4874, 0.894], ["Cl", 0.9025, 0.0975, -2.481], ["Cl", 0.3215, 0.3026, -0.95], ["Cl", 0.6974, 0.6785, -0.95], ["Cl", 0.7269, 0.2731, 0.52], ["Cl", 0.3006, 0.6994, 0.765], ["Cl", 0.325, 0.2802, 2.481], ["Cl", 0.7198, 0.675, 2.481]], "relaxed_in": "r²SCAN+rVV10"}, "bulk_crystal": {"cell": {"a": 10.921, "b": 9.16, "c": 8.289, "beta": 123.84}, "sites": [["Tl", "2a", 0, 0, 0], ["Tl", "4b", 0.0051, 0.2913, 0.5417], ["Sn", "2a", 0.501, 0, 0.0342], ["Cl", "2a", 0.3285, 0, 0.1335], ["Cl", "2a", 0.6797, 0, 0.943], ["Cl", "2a", 0.9864, 0, 0.6377], ["Cl", "4b", 0.142, 0.3055, 0.27], ["Cl", "4b", 0.3546, 0.1872, 0.7854]], "relaxed_in": "r²SCAN+rVV10", "starting_structure": "a calculated one from the Alexandria database"}}, "ground_state": {"method": "r²SCAN+rVV10", "program": "dft", "energy_above_hull_meV_per_atom": 81, "magnetic_order": "none"}, "notes_on_the_results": {"notes": ["As the free layer relaxes it breaks or forms bonds (Cl–Tl goes from 2.92 to 3.39 Å), so it's no longer the crystal's layer. So the relaxed layer's figures are unreliable, and none is given as a value. Its structure is given as its runs left it.", "The layer changes its shape when it's freed, with atoms moving by up to 1.0 Å.", "By an estimate from runs of rigid layers, the crystal would gain 0.9 meV/Å² by sliding its layers to another stacking.", "Where the edges lie is less sure than the gap, since other valleys may come close.", "The layer's gap in HSE06 isn't given, since that is set up only for a layer with a gap of its own whose two faces' vacuum levels differ by under 0.5 eV.", "In the DFT code's r²SCAN+rVV10, with no dipole correction, the layer's gap is 2.80 eV with spin–orbit coupling and 2.82 eV without. Without the dipole correction, the field of the layer's images can move both these results, so neither can be set against the 2.89 eV that it has with that correction.", "The gap with spin–orbit coupling isn't given as a value, since its run lacks a dipole correction.", "The shortest contact between the crystal's layers is Tl–Cl, which may be partly a chemical bond, unlike those in the van der Waals crystals of our tests.", "The remaining notes are on the crystal's structure and ground state.", "The crystal's relaxation moved far from the starting structure."]}, "run_times": {"this_property": ["r²SCAN+rVV10 single point, 5 runs (11 atoms): from 9 s (9 k-points, cell with vacuum) to 38 s (16 k-points, cell with vacuum) on 4 vCPUs, summing to 2.1 min.", "r²SCAN+rVV10 single point, 5 runs (11 atoms, 4×4×4 k-mesh): 4 to 16 s each on 16 vCPUs, summing to 47 s.", "r²SCAN+rVV10 relaxation in a fixed cell, 7 runs (11 atoms, 16 k-points, cell with vacuum): from 8 s (7 steps) to 26 s (8 steps) on 16 vCPUs, summing to 2.1 min.", "r²SCAN+rVV10 single point with band energies, 4 runs (11 atoms, 9 k-points, cell with vacuum): from 14 s (bands at 21 k-points) to 20 s (bands at 42 k-points) on 16 vCPUs (Intel Xeon), summing to 69 s.", "r²SCAN+rVV10+SOC single point with band energies (11 atoms, 9 k-points, bands at 12 k-points, cell with vacuum): 35 s on 16 vCPUs (Intel Xeon).", "Together these used 83 vCPU-minutes."]}}